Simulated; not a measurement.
{"formula": "BaCuIrO6", "space_group": "C2", "property": "relaxed structure and formation energy", "method": {"name": "r²SCAN", "program": "The DFT code, and the DFT code for spin–orbit coupling, in r²SCAN's locally collinear form", "known_error": "On oxides and halides in our tests, it missed measured formation enthalpies by 0.07 eV per atom and volumes by 1% on average. Its competing phases and elements may have used one too. Put on one zero, their energies agreed within 0.13 meV per atom in nine of ten, but about one magnetic run in fifty ended in another state."}, "notes": ["A learned potential took the relaxation's first steps, and DFT finished it. No distortion of lower symmetry was looked for, except any that an order of spins or orbitals brings, so the crystal may be unstable against one.", "The values with spin–orbit coupling rest on a further run, with no atom moved and the spins started along c. All the others leave it out.", "The hull is built from a list of measured and predicted phases of these elements, in the same method. Most of those were relaxed by a learned potential and then loosely by DFT, which in a few left the potential's cell as it was.", "In our tests the cohesive energies of 22 transition metals missed by 0.4 eV per atom on average, and a compound carries its elements' errors in proportion.", "A label such as O1 counts that element's sites, in the structure's order.", "The formation energy is relative to bcc Ba, fcc Cu, fcc Ir and O₂ molecules.", "Our list of phases has no other structure of this formula, so none was compared.", "r²SCAN binds monovalent Cu in oxides too weakly against divalent Cu and the metal, by about 0.1 eV for each Cu atom in our test against measurement. So it makes Cu₂O unstable against CuO and Cu, though the real one is stable.", "Its gap is called direct or indirect in the zone of the magnetic cell, which is twice as large as the crystal's primitive cell and folds its bands.", "The magnetic orders were compared without spin–orbit coupling, which is strong on Ir, and can change which is lowest.", "r²SCAN can choose the wrong magnetic order, or give one to a crystal that really has none."], "caution": "Some of these results are doubtful; see the notes after them.", "values": {"formation_energy_eV_per_atom": -1.206, "energy_above_hull_meV_per_atom": 76, "cohesive_energy_eV_per_atom": 4.55, "band_gap_eV": 0.57, "gap_is_direct": false, "least_direct_gap_eV": 0.63, "density_g_per_cm3": 6.13, "volume_Å3_per_atom": 14.72, "magnetic_order": "antiferromagnetic", "kind_of_order_is_decided_in_this_method": true, "net_moment_μB_per_formula_unit": 0.0, "formation_energy_with_spin_orbit_eV_per_atom": -1.215, "band_gap_with_spin_orbit_eV": 0.48, "dimensions_of_bonding": 3, "is_polar": true, "nearest_neighbours_Å": {"Ir–O": 1.79, "Cu–O": 1.81, "Ba–O": 2.63}, "neighbours": {"Ba": "8 O (6 at 2.63 to 2.78 and 2 at 3.18 Å)", "Cu": "6 O (2 at 1.81, 2 at 1.85 and 2 at 2.40 Å)", "Ir": "6 O (2 at 1.79, 2 at 1.95 and 2 at 1.96 Å) [IrO₆ octahedron, angles 73 to 115°]", "O1": "1 Cu at 1.81 Å, 1 Ir at 1.96 Å (Cu–O–Ir 103°) and 1 Ba at 2.66 Å", "O2": "1 Ir at 1.79 Å, 1 Cu at 2.40 Å (Ir–O–Cu 93°) and 2 Ba at 2.78 and 3.18 Å", "O3": "1 Cu at 1.85 Å, 1 Ir at 1.95 Å (Cu–O–Ir 107°) and 1 Ba at 2.63 Å"}, "shortest_distances_of_other_pairs_Å": {"Cu–Ir": 2.95, "Ba–Cu": 3.82, "Ba–Ir": 3.95}, "lowest_mixture_of_other_formulas": [{"formula": "Ba4Ir6O19", "space_group": "I23", "share_of_atoms": 0.439, "formation_energy_eV_per_atom": -1.574, "structure_is_by_analogy": true}, {"formula": "BaCu2O4", "space_group": "Cmmm", "share_of_atoms": 0.353, "formation_energy_eV_per_atom": -1.446, "structure_is_from": "our own calculations"}, {"formula": "O2", "space_group": "C2/m", "share_of_atoms": 0.116, "formation_energy_eV_per_atom": -0.028, "structure_is_from": "the Materials Project"}, {"formula": "CuIr2O6", "space_group": "P4_2/mnm", "share_of_atoms": 0.091, "formation_energy_eV_per_atom": -0.84, "structure_is_by_analogy": true}], "energy_above_that_mixture_meV_per_atom": 76}, "structure": {"cell": {"a": 5.481, "b": 8.625, "c": 5.624, "beta": 94.76}, "sites": [["Ba", "2a", 0, 0, 0], ["Cu", "2b", 0, 0.7003, 0.5], ["Ir", "2b", 0, 0.358, 0.5], ["O", "4c", 0.1158, 0.5404, 0.6852], ["O", "4c", 0.1589, 0.2459, 0.7319], ["O", "4c", 0.1979, 0.8469, 0.661]], "relaxed_in": "r²SCAN", "before_relaxation": {"source": "a calculated one from the Alexandria database", "space_group": "C2", "cell": {"a": 5.563, "b": 8.796, "c": 5.655, "beta": 94.57}, "sites": [["Ba", "2a", 0, 0, 0], ["Cu", "2b", 0, 0.6977, 0.5], ["Ir", "2b", 0, 0.3559, 0.5], ["O", "4c", 0.1122, 0.537, 0.6877], ["O", "4c", 0.1583, 0.2437, 0.7341], ["O", "4c", 0.1982, 0.8448, 0.6611]]}}, "notes_on_the_results": {"notes": ["Through its 8 O, Ba shares edges with 2 Cu and 2 Ir, and corners with 4 Ba, 4 Cu and 4 Ir. Through its 6 O, Cu shares edges with 2 Ba and 3 Ir, and corners with 4 Ba. Through its 6 O, Ir shares edges with 2 Ba and 3 Cu, and corners with 4 Ba.", "Without a U, the gap in r²SCAN of a compound with moments on an open d shell can be several times too narrow.", "The two runs' gaps are 0.50 eV with the coupling and 0.59 eV without it, and the gap that is given adds that change to the ground state's own. The spins' common axis was held where it started, and another may be lower in energy.", "With spin–orbit coupling, Ir's spin density can point many ways within each atom, and r²SCAN has no unique form for that. The run with it takes the locally collinear form, which follows the spin's direction at each point. The gap and Ir's spin can depend strongly on that choice, and on the code. The projected form, which is the DFT code's default and takes only the spin along one axis, tends to give narrower gaps, and the multicollinear form wider ones. None is known to be the most accurate. We haven't tested this form's energies or densities of states against another code."]}, "run_times": {"relaxation_and_ground_state": ["The learned potential PET-MAD, first guess at the structure, which DFT may not use (9 atoms): 18 s on 4 vCPUs (AMD EPYC).", "r²SCAN single point, 8 runs (9 atoms): from 13 s (144 k-points, light settings) to 47 s (144 k-points, spin-polarised, light settings) on 4 vCPUs (AMD EPYC), summing to 3.3 min.", "r²SCAN single point, 9 runs (spin-polarised): from 9 s (18 atoms, 80 k-points, light settings) to 30 s (18 atoms, 150 k-points) on 16 vCPUs (AMD EPYC), summing to 2.6 min.", "r²SCAN relaxation, 2 runs (spin-polarised): 23 s (9 atoms, 144 k-points, 8 steps) and 36 s (18 atoms, 72 k-points, 5 steps) on 16 vCPUs (AMD EPYC).", "r²SCAN single point with band energies, 2 runs (18 atoms, 150 k-points, spin-polarised): 49 s (bands at 52 k-points) and 2.3 min (bands at 328 k-points) on 16 vCPUs (AMD EPYC).", "r²SCAN single point with band energies (18 atoms, 60 k-points, bands at 15 k-points, spin-polarised): 22 s on 16 vCPUs (Intel Xeon).", "r²SCAN+SOC single point with band energies (18 atoms, 60 k-points, bands at 15 k-points, with a search for the band edges over many further k-points): 7.0 min on 16 vCPUs (Intel Xeon).", "Together these used 4.0 vCPU-hours."]}}